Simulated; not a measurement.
{"formula": "Ag6GaSb", "space_group": "P4/mmm", "property": "relaxed structure and formation energy", "method": {"name": "r²SCAN", "program": "dft", "known_error": "On alloys and other crystals with few anions or none in our tests, it missed measured formation enthalpies by 0.05 eV per atom and volumes by 1.5% on average. Its competing phases and elements may have used any of our builds. Put on one zero, their energies agreed within 0.13 meV per atom in nine of ten, but about one magnetic run in fifty ended in another state."}, "notes": ["A learned potential took the relaxation's first steps, and DFT finished it. No distortion of lower symmetry was looked for, except any that an order of spins or orbitals brings, so the crystal may be unstable against one.", "The values with spin–orbit coupling rest on a further run, with no atom moved. All the others leave it out.", "The hull is built from a list of measured and predicted phases of these elements, in the same method. Most of those were relaxed by a learned potential and then loosely by DFT, which in a few left the potential's cell as it was.", "In our tests the cohesive energies of 22 transition metals missed by 0.4 eV per atom on average, and a compound carries its elements' errors in proportion.", "The states at the Fermi level are averaged over about 0.1 eV.", "A label such as Ag1 counts that element's sites, in the structure's order.", "The formation energy is relative to fcc Ag, α-Ga and rhombohedral Sb.", "Our list of phases has no other structure of this formula, so none was compared."], "values": {"formation_energy_eV_per_atom": 0.039, "energy_above_hull_meV_per_atom": 98, "cohesive_energy_eV_per_atom": 2.79, "band_gap_eV": 0.0, "states_at_fermi_level_per_eV_per_atom": 0.29, "unenhanced_sommerfeld_coefficient_mJ_per_K2_per_mol_of_atoms": 0.68, "density_g_per_cm3": 9.59, "volume_Å3_per_atom": 18.15, "magnetic_order": "none", "formation_energy_with_spin_orbit_eV_per_atom": 0.041, "band_gap_with_spin_orbit_eV": 0.0, "states_at_fermi_level_with_spin_orbit_per_eV_per_atom": 0.29, "dimensions_of_bonding": 3, "is_polar": false, "nearest_neighbours_Å": {"Ag–Ag": 2.87, "Ag–Ga": 2.87, "Ag–Sb": 2.94}, "neighbours": {"Ag1": "8 Ag at 2.87 Å and 4 Ga at 2.94 Å [cuboctahedron]", "Ag2": "4 Sb at 2.94 Å and 8 Ag at 3.04 Å [cuboctahedron]", "Ag3": "8 Ag (2 at 2.87, 4 at 2.94 and 2 at 3.04 Å), 2 Ga at 2.87 Å and 2 Sb at 3.04 Å [cuboctahedron]", "Ga": "12 Ag (8 at 2.87 and 4 at 2.94 Å) [cuboctahedron]", "Sb": "12 Ag (4 at 2.94 and 8 at 3.04 Å) [cuboctahedron]"}, "lowest_mixture_of_other_formulas": [{"formula": "Ag", "share_of_atoms": 0.75}, {"formula": "GaSb", "space_group": "F-43m", "share_of_atoms": 0.25, "formation_energy_eV_per_atom": -0.235, "structure_is_from": "the Materials Project"}], "energy_above_that_mixture_meV_per_atom": 98}, "structure": {"cell": {"a": 4.157, "c": 8.402}, "sites": [["Ag", "1a", 0, 0, 0], ["Ag", "1b", 0, 0, 0.5], ["Ag", "4i", 0, 0.5, 0.2364], ["Ga", "1c", 0.5, 0.5, 0], ["Sb", "1d", 0.5, 0.5, 0.5]], "relaxed_in": "r²SCAN", "before_relaxation": {"source": "a calculated one from the Alexandria database", "space_group": "P4/mmm", "cell": {"a": 4.218, "c": 8.388}, "sites": [["Ag", "1a", 0, 0, 0], ["Ag", "1b", 0, 0, 0.5], ["Ag", "4i", 0, 0.5, 0.2385], ["Ga", "1c", 0.5, 0.5, 0], ["Sb", "1d", 0.5, 0.5, 0.5]]}}, "notes_on_the_results": {"notes": ["No lower state came from starting with parallel or opposed spins."]}, "run_times": {"relaxation_and_ground_state": ["The learned potential PET-MAD, first guess at the structure, which DFT may not use (8 atoms): 13 s on 4 vCPUs (AMD EPYC).", "r²SCAN single point, 11 runs: from 7 s (8 atoms, 64 k-points, spin-polarised) to 38 s (16 atoms, 144 k-points, spin-polarised, light settings) on 4 vCPUs (AMD EPYC), summing to 2.9 min.", "r²SCAN single point (16 atoms, 144 k-points, spin-polarised, light settings): 14 s on 16 vCPUs (AMD EPYC).", "r²SCAN relaxation (8 atoms, 294 k-points, 6 steps): 14 s on 4 vCPUs (AMD EPYC).", "r²SCAN relaxation (8 atoms, 576 k-points, 4 steps): 11 s on 16 vCPUs (AMD EPYC).", "r²SCAN single point with band energies (8 atoms, 294 k-points, bands at 160 k-points): 15 s on 4 vCPUs (AMD EPYC).", "r²SCAN single point with density of states (8 atoms, 128 k-points, 1,024-point k-mesh for the density of states): 17 s on 4 vCPUs (AMD EPYC).", "r²SCAN+SOC single point with density of states (8 atoms, 128 k-points, 1,024-point k-mesh for the density of states): 21 s on 16 vCPUs (AMD EPYC).", "Together these used 28 vCPU-minutes."]}}